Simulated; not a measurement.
{"formula": "KCoRhSe3", "space_group": "P2_1/m", "property": "orbital make-up of the electronic states", "method": {"name": "r²SCAN, with Löwdin's projections of the states", "program": "our DFT code", "known_error": "In our tests on 61 crystals, our DFT code and VASP agreed within 0.05 eV on a centre and 1 point on a share nine times in ten, but another choice of orbitals often changes a share by 10 to 60% of itself, and typically moves a centre by 0.1 eV, or by 0.3 for an early metal's d and 0.7 for a metal's p."}, "notes": ["Our DFT code projects the states on free atoms' orbitals, made orthogonal by Löwdin's method, and our own script averages over energy, so counts and shares are approximate.", "A shell's centre is the mean energy of the middle 80% of its filled states, over all its element's atoms, and its marks are the means around their 10% and 90% points. Its count includes its share of the bonds, so a formally empty shell has one too.", "Energies are from the valence-band top, and states are counted down to −12 eV, or −17 for K 3p and Se 4p. A shell may have gaps between its marks, so its centre is a mean and needn't be a level. Weight in a distant band can pull a mark far out, and the centre too.", "The shares of the highest filled and the lowest empty state are means over any states that are degenerate with them. Those within 0.3 eV can differ, since a flatter band nearby can outweigh that state.", "The rest of the states lies in shells that aren't named, such as most elements' outer s, or in no orbital, as between the atoms. Most metals' empty p shells aren't projected on, so their neighbours' counts and shares take in part of that weight.", "These states are calculated without spin–orbit coupling, which would split Se 4p.", "The remaining notes are on the crystal's structure and ground state.", "r²SCAN's large moments can open a gap in a chalcogenide or pnictide of Fe, Co or Ni that is really a metal, as FeSe is, though a real gap may also be over twice as wide.", "r²SCAN can choose the wrong magnetic order, or give one to a crystal that really has none.", "r²SCAN puts the magnetic metals Cr, Fe and Co too low in energy beside many of their compounds, so this crystal's energy above the hull may be too high."], "caution": "The crystal's structure or ground state is in some doubt; see the notes after the results.", "values": {"filled_shells": {"K 3p": {"electrons_per_atom": 6.0, "centre_eV": -14.4, "lower_mark_eV": -14.6, "upper_mark_eV": -14.1}, "Co 3d": {"electrons_per_atom": 7.6, "centre_eV": -2.63, "lower_mark_eV": -4.6, "upper_mark_eV": -0.5}, "Rh 4d": {"electrons_per_atom": 8.0, "centre_eV": -2.55, "lower_mark_eV": -4.8, "upper_mark_eV": -0.8}, "Se 4p": {"electrons_per_atom": 4.6, "centre_eV": -3.26, "lower_mark_eV": -5.3, "upper_mark_eV": -0.7}}, "shares_within_0.3_eV_of_the_valence_band_top_percent": {"Se 4p": 45, "Co 3d": 37, "Rh 4d": 14, "the rest": 4}, "shares_within_0.3_eV_of_the_conduction_band_bottom_percent": {"Co 3d": 65, "Se 4p": 19, "Rh 4d": 11, "the rest": 5}, "shares_of_the_highest_filled_state_percent": {"Se 4p": 50, "Co 3d": 33, "Rh 4d": 13, "the rest": 3}, "shares_of_the_lowest_empty_state_percent": {"Co 3d": 65, "Se 4p": 16, "Rh 4d": 13, "the rest": 6}}, "structure": {"cell": {"a": 8.398, "b": 3.782, "c": 9.478, "beta": 113.43}, "sites": [["K", "2e", 0.2302, 0.25, 0.2546], ["Co", "2e", 0.0832, 0.25, 0.6], ["Rh", "2e", 0.6739, 0.25, 0.1535], ["Se", "2e", 0.127, 0.25, 0.8614], ["Se", "2e", 0.53, 0.25, 0.8694], ["Se", "2e", 0.768, 0.25, 0.4488]], "relaxed_in": "r²SCAN", "starting_structure": "a calculated one from the Alexandria database"}, "ground_state": {"method": "r²SCAN", "program": "our DFT code", "energy_above_hull_meV_per_atom": 2, "magnetic_order": "antiferromagnetic"}, "notes_on_the_results": {"notes": ["The highest energy at which K 3p holds most of the states is −14.14 eV, with no empty range between that and the next filled states.", "The remaining notes are on the crystal's structure and ground state.", "In its magnetic order, a distortion strains the crystal by up to 1.0% and shifts atoms by up to 0.08 Å, which is averaged out in the structure that is given."]}, "run_times": {"this_property": ["Our DFT code, r²SCAN single point with density of states (24 atoms, 4×4×4 k-mesh, 448-point k-mesh for the density of states, spin-polarised): 5.2 min on 16 vCPUs (Intel Xeon)."]}}